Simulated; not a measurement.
{"formula": "Ba2BiO4", "space_group": "P1", "property": "point defect", "of": {"defect": "Cl on O's site", "site": ["O", "1a", 0.63, 0.6256, 0.1806]}, "method": {"name": "DD-RSH-CAM supercell at one k-point, with the atoms held where r²SCAN left them after a search in PBEsol, and corrected for its size", "program": "VASP 6.6.1, with our DFT code for the band gap and the permittivities, and pydefect 0.10.1 for the correction", "known_error": "Seventeen donors' levels were 0.19 eV from measured ones on average, but the six deeper than 0.1 eV were 0.4 off and the worst 1.7."}, "notes": ["Charges from +1 to −1 were calculated, in a supercell of 112 atoms whose images lie 12.4 Å apart. There, at one mean-value k-point, away from Γ, VASP relaxed eleven defect structures with PBEsol, and then, with r²SCAN, the best at each charge that the defect held. A relaxation stops, often at its first step in the second functional, once it is predicted to gain under 4 meV more in the first or 8 meV in the second, and that gain is counted. One that runs out of steps may have up to 50 meV left. The size correction (after Kumagai and Oba) uses a static permittivity of 20 to 31 by axis. Of three sites it is on the one that is lowest at a charge of +1, by 0.37 and 0.86 eV in PBEsol. Its other charges were started only there, and on another site its levels may differ. Of the 16 sites that O has, only three were calculated.", "Only the nearest neighbours are listed, so longer bonds may be left out.", "In our tests on nine oxides of Zn, Cd or main-group metals, DD-RSH-CAM's gap was always wider than the measured one, by 0.7 eV on average. So this gap may be too wide, and levels may lie nearer one edge or both than is given."], "caution": "Some of these results are doubtful; see the notes after them.", "structure": {"cell": {"a": 6.223, "b": 6.202, "c": 14.113, "alpha": 102.58, "beta": 102.72, "gamma": 90.15}, "sites": [["Ba", "1a", 0, 0, 0], ["Ba", "1a", 0.0765, 0.5949, 0.2049], ["Ba", "1a", 0.2571, 0.7192, 0.4988], ["Ba", "1a", 0.3608, 0.33, 0.7046], ["Ba", "1a", 0.4715, 0.4784, 0.9981], ["Ba", "1a", 0.6008, 0.0655, 0.2035], ["Ba", "1a", 0.7262, 0.2461, 0.4979], ["Ba", "1a", 0.8286, 0.8477, 0.7054], ["Bi", "1a", 0.1631, 0.1576, 0.3516], ["Bi", "1a", 0.413, 0.9102, 0.8515], ["Bi", "1a", 0.6667, 0.6575, 0.3515], ["Bi", "1a", 0.916, 0.408, 0.8518], ["O", "1a", 0.0535, 0.4441, 0.023], ["O", "1a", 0.0491, 0.0437, 0.1922], ["O", "1a", 0.1678, 0.1463, 0.8376], ["O", "1a", 0.1688, 0.6629, 0.84], ["O", "1a", 0.2688, 0.275, 0.5112], ["O", "1a", 0.3658, 0.8406, 0.6916], ["O", "1a", 0.3941, 0.3863, 0.3307], ["O", "1a", 0.4061, 0.9184, 0.3534], ["O", "1a", 0.4531, -0.003, 0.0111], ["O", "1a", 0.63, 0.6256, 0.1806], ["O", "1a", 0.6601, 0.1586, 0.8648], ["O", "1a", 0.6593, 0.6765, 0.8617], ["O", "1a", 0.7124, 0.6956, 0.5205], ["O", "1a", 0.7844, 0.2838, 0.683], ["O", "1a", 0.9218, 0.398, 0.3492], ["O", "1a", 0.9362, 0.9281, 0.3752]], "relaxed_in": "r²SCAN", "starting_structure": "a guess, made by putting other elements into another crystal's structure, and relaxing or resizing it with learned potentials"}, "values": {"host_band_gap_eV": 0.98}, "ground_state": {"method": "r²SCAN", "program": "our DFT code", "energy_above_hull_meV_per_atom": 0, "magnetic_order": "none"}, "notes_on_the_results": {"notes": ["VASP then ran DD-RSH-CAM on two of the defect's structures and on the perfect cell, with the atoms held. Those are the states that were stable in r²SCAN or might become so, and the hybrid hasn't tested any other charge. The valence-band top is the perfect cell's highest level, moved by r²SCAN's step from its k-point to the true top, and the gap of 1.0 eV is DD-RSH-CAM's by our DFT code. These values leave out spin–orbit coupling, which narrows the ground state's gap by 0.06 eV. DD-RSH-CAM's share of exact exchange falls from 100% at short range to 14% at long range, which is the inverse of the crystal's electronic permittivity, and is half way between at 0.4 Å.", "As the Fermi level rises through the gap, the defect's charge seems to go from +1 to −1. (+1/−1) isn't settled: at a charge of 0, not every starting structure settled in the search for a distortion that traps its electron. Whatever that state's energy, the charges +1 and −1 cross 0.85 eV above the valence-band top and 0.13 eV below the conduction-band bottom, so the donor level is at least that deep. The charge of −1 may not be stable at all, since the state at a charge of 0 may lie lower.", "Counting from the valence-band top, the study from r²SCAN's energies, in HSE06's gap of 0.7 eV, has (+1/−1) unsettled at 0.60 eV. Not all of that study's levels are settled.", "At a charge of +1, it has 3 Ba at 2.77 to 3.15 Å, 1 Bi at 2.82 Å and 2 O at 3.33 Å, where O had 1 Bi at 2.34 Å, 3 Ba at 2.51 to 2.74 Å and 2 O at 3.24 to 3.40 Å. At a charge of −1, it has 5 Ba at 2.79 to 3.34 Å, 1 Bi at 2.88 Å and 3 O at 3.23 to 3.37 Å, where O had 1 Bi at 2.34 Å, 3 Ba at 2.51 to 2.74 Å and 3 O at 3.24 to 3.40 Å, and lies 0.3 Å off the site, and one O atom has moved 1.0 Å away from the defect's site.", "At a charge of −1, DD-RSH-CAM leaves a force of 1.0 eV/Å, net of any in the perfect cell, on an atom, so that state might gain up to some tenths of an eV by relaxing.", "Not every starting structure settled in the search for a distortion that traps an electron at a charge of +1, so a lower state at a charge of 0 may have been missed.", "The remaining notes are on the crystal's structure and ground state.", "In r²SCAN, a gap as narrow as this crystal's is often half the real one, or less."]}, "run_times": {"this_property": ["Our DFT code, r²SCAN DFPT permittivity and Born charges with their ground state (28 atoms, 50 k-points, 147-point k-mesh for the density and further k-points of its own for the field's response): 24 min on 16 vCPUs (AMD EPYC).", "Our DFT code, RPA@r²SCAN dielectric matrix at one q-point with its ground state (28 atoms, 2 k-points, 2,160 empty bands, 100 eV screening cutoff): 94 s on 16 vCPUs (AMD EPYC).", "Our DFT code, DD-RSH-CAM single point (28 atoms, 32 k-points): 8.3 min on 32 vCPUs (AMD EPYC).", "Our DFT code, DD-RSH-CAM's screened stand-in single point with band energies (28 atoms, 32 k-points, bands at 4 k-points): 12 min on 32 vCPUs (AMD EPYC).", "Our DFT code, r²SCAN single point (28 atoms, 24 k-points): 12 s on 16 vCPUs (AMD EPYC).", "Our DFT code, HSE06 single point with band energies (28 atoms, 32 k-points, bands at 4 k-points): 8.2 min on 32 vCPUs (AMD EPYC).", "Our DFT code, r²SCAN single point with band energies (28 atoms, 50 k-points, bands at 4 k-points): 29 s on 16 vCPUs (AMD EPYC).", "Our DFT code, r²SCAN DFPT Γ-point phonons, permittivity and Born charges with their ground state (28 atoms, 50 k-points, 147-point k-mesh for the density and further k-points of its own for the field's response): 24 min on 16 vCPUs (AMD EPYC).", "pydefect, finite-size charge corrections, 12 runs: 2 to 4 s each on 4 vCPUs (AMD EPYC), summing to 34 s.", "Its runs, timed or not, include those on the perfect crystal, and the semilocal search for the defect's structures."]}}